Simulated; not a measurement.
{"formula": "Bi2Ge2S5", "space_group": "P-3m1", "property": "Raman spectrum", "method": {"name": "harmonic modes at Γ, from force constants by displacements in r²SCAN+rVV10, and Born charges and Raman tensors by perturbation theory in r²SCAN, with Placzek's formula for a powder's areas at 532 nm and 300 K, off resonance", "program": "The DFT code, with our own scripts for the modes, their symmetries and their areas", "known_error": "In our tests on 40 insulators, half of 110 measured Raman lines were met within 1.4%, and nine in ten within 7%; none of those crystals had an imaginary mode at Γ."}, "notes": ["Strongest means of largest area. Widths aren't calculated, and a narrow line may stand taller.", "Only a few kinds of bond are examined in naming a mode's motion, so it may also stretch others.", "The vibrations are calculated without spin–orbit coupling, which can shift them with such heavy atoms.", "The remaining notes are on the crystal's structure and ground state.", "The ground state's two gaps alone don't show whether spin–orbit coupling has inverted the bands.", "Without spin–orbit coupling, the gap in r²SCAN+rVV10 of a compound of Pb, Bi or Po can be far wider than the real one, as it is in PbTe and Bi₂Te₃.", "With spin–orbit coupling a gap in r²SCAN+rVV10 is usually too narrow, unless the bands are inverted, so it needn't be nearer the real one than the gap without."], "caution": "Some of these results are doubtful; see the notes after them.", "structure": {"cell": {"a": 3.925, "c": 15.657}, "sites": [["Bi", "2c", 0, 0, 0.3154], ["Ge", "2d", "1/3", "2/3", 0.0971], ["S", "1a", 0, 0, 0], ["S", "2d", "1/3", "2/3", 0.4099], ["S", "2d", "1/3", "2/3", 0.8074]], "relaxed_in": "r²SCAN+rVV10", "starting_structure": "a calculated one, made by putting other elements into a structure from the Materials Project or the Crystallography Open Database and relaxing it with the learned potential PET-OMat"}, "values": {"lines_allowed_by_symmetry": 8, "strongest_line_cm-1": null, "strongest_line_percent_of_area": null, "strongest_line_efficiency_1e-9_per_cm_per_sr": null, "total_efficiency_1e-9_per_cm_per_sr": null, "lines": [{"frequency_cm-1": 28, "symmetry": "Eg", "area_percent_of_strongest": null, "kinetic_energy_and_motion": "Bi 83%"}, {"frequency_cm-1": 52, "symmetry": "A1g", "area_percent_of_strongest": null, "kinetic_energy_and_motion": "Bi 79%, S 17%"}, {"frequency_cm-1": 63, "symmetry": "Eg", "area_percent_of_strongest": null, "kinetic_energy_and_motion": "Ge 90%"}, {"frequency_cm-1": 147, "symmetry": "Eg", "area_percent_of_strongest": null, "kinetic_energy_and_motion": "S 94%; stretches Bi–S"}, {"frequency_cm-1": 160, "symmetry": "A1g", "area_percent_of_strongest": null, "kinetic_energy_and_motion": "Ge 80%"}, {"frequency_cm-1": 218, "symmetry": "Eg", "area_percent_of_strongest": null, "kinetic_energy_and_motion": "S 97%; stretches Bi–S"}, {"frequency_cm-1": 261, "symmetry": "A1g", "area_percent_of_strongest": null, "kinetic_energy_and_motion": "S 84%, Ge 16%; stretches Bi–S"}, {"frequency_cm-1": 281, "symmetry": "A1g", "area_percent_of_strongest": null, "kinetic_energy_and_motion": "S 86%; stretches Bi–S"}], "optical_modes_by_where_symmetry_allows_them": {"Raman": "4A1g + 4Eg", "infrared": "4A2u + 4Eu"}, "mean_electronic_permittivity": 16.6}, "ground_state": {"method": "r²SCAN+rVV10", "program": "dft", "energy_above_hull_meV_per_atom": 85, "magnetic_order": "none"}, "notes_on_the_results": {"notes": ["Its lines under 50 cm⁻¹ aren't counted among the strongest, in the shares or in the efficiencies. They lie close to the laser's own line, and their areas go nearly as the inverse square of an unsure frequency. As calculated, and in percent of the strongest line above 50 cm⁻¹, the area is 73 at 28 cm⁻¹.", "By the unsettled areas, the line of largest area above 50 cm⁻¹, at 52 cm⁻¹ and of symmetry A1g, has an efficiency of 33227 × 10⁻⁹ per cm and steradian, and 28% of the area of all the lines above 50 cm⁻¹. Together, they have 117371 × 10⁻⁹ per cm and steradian.", "The line at 281 cm⁻¹ is 95% as strong as the strongest, so a small error could make them change places.", "No strongest line or area counts as a value, since the structure is unstable as calculated.", "In the vibration at 52 cm⁻¹, with the largest move of an atom taken as 0.1 Å, the first-order changes of length include 0.00 to +0.02 Å for Bi–S (2.71 to 2.97 Å long, and changing most at 2.97).", "For the three strongest lines above 50 cm⁻¹ by the unsettled areas, the sites with at least 15% of the kinetic energy are: Bi (79%) in the A1g line at 52 cm⁻¹; S2 (83%) in the A1g line at 281 cm⁻¹; S2 (70%) and S3 (26%) in the Eg line at 218 cm⁻¹. An element's sites are numbered in the structure's order.", "With a least direct gap of only 0.79 eV in r²SCAN+rVV10, the Raman strengths are rough, and in our test a gap of 1.2 eV gave ZnO the wrong strongest line. They grow fast as a gap narrows, so any error in the gap shows in them, and a laser of 2.33 eV that is near the real gap, or above it, gives other strengths, by resonance.", "An imaginary frequency means that in r²SCAN+rVV10 the crystal would distort along that vibration. Moving the atoms along the vibration at 97i cm⁻¹ would lower the space group to Cm or C2, or further, depending on how its components are combined.", "An imaginary mode, Eu at 97i cm⁻¹, isn't Raman-active, and so isn't among the lines.", "Its harmonic spectrum, by frozen waves, has a mode of 99i cm⁻¹ at L, so the crystal may distort at 0 K, and all of this is for the undistorted structure."]}, "run_times": {"this_property": ["r²SCAN+rVV10 finite-difference Γ-point phonons with their ground state (9 atoms, 225 k-points): 2.7 min on 4 vCPUs (Intel Xeon 6975P-C).", "r²SCAN DFPT permittivity and Born charges with their ground state (9 atoms, 225 k-points, 1,152-point k-mesh for the density and further k-points of its own for the field's response): 44 s on 16 vCPUs (AMD EPYC).", "r²SCAN DFPT Raman tensors and χ⁽²⁾ with their ground state (9 atoms, 72 k-points, 784-point k-mesh for the density and further k-points of its own for the field's response): 13 min on 16 vCPUs (AMD EPYC).", "Together these used 3.9 vCPU-hours."]}}